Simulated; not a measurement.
{"reaction": "[Ru(H₂O)₆]³⁺ + C₅H₅N ⇌ [Ru(C₅H₅N)(H₂O)₅]³⁺ + H₂O", "what": "Binding of C₅H₅N, to give Ru(III) with 1 × pyridine, at a net charge of +3", "ligand": {"name": "pyridine", "as_a_neutral_molecule": "C₅H₅N", "SMILES_without_its_movable_protons,_and_with_its_donors_numbered": "c1cccc[n:1]1"}, "about": "An equilibrium in water at 25 °C and infinite dilution, of the sort that decides what wet etches, cleans and polishes dissolve and keep in solution. A complex here has one central atom, and is given in its lowest form found, with whatever number of bound waters that has. Ions and ligands are crossed to fill series, so many of these species would really precipitate, polymerise or react further, or form too slowly to be seen, and none of that is considered.", "series": ["Binding of C₅H₅N, to give M(III) with 1 × pyridine, at a net charge of +3", "Binding of L, with a charge of 0, to give Ru(III) with 1 × L, at a net charge of +3", "Binding of C₅H₅N, to give Ru(III) with n × pyridine, at a net charge of +3"], "method": {"solvent": "There are two models of the water, both inside a continuum. The fuller one gives each solute 12 explicit outer waters, beyond any that are bound to its centre. The other has no outer waters. The continuum has no hydrogen bonds, and hydrates small or highly charged ions too weakly, so without outer waters a reaction that neutralises charge is often too favourable by many powers of ten.", "structures": "The learned potential OrbMol-v2, with a cheap continuum and corrections from DFT, searched the number of bound waters, the donors, the protons' places, the shape and the conformation. The lowest forms were then relaxed in B3LYP-D4 by PySCF, in C-PCM water with SMD's radii, with def2-SVP on H to F, def2-TZVP on heavier atoms (less the main groups' f functions), and diffuse functions on N, chalcogens and halogens. They were ranked by their free energy in ωB97M-V, the main method, less 8 kJ/mol for each bound water, which is our estimate of its gain from outer waters. The lowest was given outer waters, as were any close second and any likely form with one or two more bound waters, which may last only among outer ones. The lowest of those was then taken, by that method and the potential's vibrations, or by DFT's own where those were in doubt. It's used in every method. The model with no outer waters uses the form from which that cluster was begun, which needn't be its own lowest. Except under its clusters, a species is described below as it is with no outer waters.", "outer_waters": "The learned potential searched about 250 arrangements of the outer waters on that form, and B3LYP-D4 relaxed the whole of the likeliest cluster in which the solute keeps its protons and ligands. Its vibrations are from one-sided differences of DFT's forces, less the potential's estimate of their anharmonic error. A solute X has the chemical potential of X(H₂O)₁₂, less that of (H₂O)₁₂ at a twelfth of the liquid's concentration. One minimum so stands for the liquid's many arrangements. Bound waters may come off as it relaxes, which leaves more than 12 outer ones, and those further ones are subtracted at water's own chemical potential. The solute's conformation isn't searched again among the waters, so it may keep an inner hydrogen bond that they would really open. A free ligand, or an ion with only water's ligands, usually has the mean of two or three independent searches. Any CCSD(T) value with outer waters is ωB97M-V's, plus what CCSD(T) changes in the reaction without them, in which each proton is for this counted as H₃O⁺ less H₂O. There is none if a species has another form among the waters.", "free_energies": "All methods share the terms for nuclear motion: a rigid rotor with B3LYP-D4's unscaled harmonic vibrations, from differences of its forces, with Grimme's free-rotor entropy for modes under about 100 cm⁻¹. Small imaginary wavenumbers, which waters' nearly free turns often give, count as real. The terms include the spin's multiplicity and the symmetry number, which for a complex and its clusters is that of its donors on the nearest ideal polyhedron, halved if it's chiral and its ligand isn't. A linear complex has the whole molecule's, if that is larger. Other forms, conformers and orbital degeneracy aren't counted. Solutes are at 1 mol/L, and water is the pure liquid.", "energies": "Final energies are single points by PySCF, in the def2-TZVPD basis with density fitting, in SMD's continuum of water at 25 °C, with SMD18's radii for Br and I and at least 2 Å for each metal. Elements past Kr have def2's scalar-relativistic core potentials, and there is no other relativity, no spin–orbit coupling and no counterpoise correction. The second continuum is C-PCM, with 1.2 times the van der Waals radii (1.32 Å for H, and at least 2.4 Å for metals) and no surface tensions. The values in a vacuum are on the same structures. There most ions with two or more negative charges don't bind their last electrons, which only the basis holds in. Open shells are unrestricted. Several fillings of the centre's open shell were tried where its levels lie close.", "water": "With outer waters, a water molecule's chemical potential is the step from (H₂O)₁₂ to (H₂O)₁₃, by the means of about 16 searches of each. Without them, it's that of one molecule in the continuum, at 55.34 mol/L.", "properties": "Charges, spins and Wiberg's bond orders are of ωB97M-V's orbitals in SMD, in intrinsic atomic orbitals that are built on the free atoms' Hartree–Fock orbitals. The frontier levels are that calculation's too, where the lowest empty one is often a diffuse state, and the dipole is about the centre of mass.", "tests": "Of 464 species that were searched again with twice the starts, 13 came out over 14 kJ/mol lower with outer waters, which is 2.5 powers of ten in a constant, and 13 as much higher. The largest fall was 25 kJ/mol. Of 925 searches of outer waters on ions that had several, 1 ended over 25 kJ/mol above their middle one, or the lower of two. Such a stray is left out, but wouldn't be noticed in a complex with a ligand, which nearly always has only one. In 189 reactions with no outer waters, ωB97M-V/def2-QZVPPD was 2.9 kJ/mol from the main method on average (4.2% of their free energies' mean size). In 189 reactions with no outer waters, ωB97M-V by Psi4 was 0.9 kJ/mol from the main method on average (1.3% of their free energies' mean size).", "runs": "The runs below include those on rival forms, whose warnings needn't apply to the forms that are used."}, "results": [{"model": "with 12 outer waters", "equation": "[Ru(H₂O)₆]³⁺ + C₅H₅N ⇌ [Ru(C₅H₅N)(H₂O)₅]³⁺ + H₂O", "known_error": "Against 553 binding constants that were measured, or follow from measured constants, ωB97M-V's values with 12 outer waters were 2.5 powers of ten off on average (50% of their mean size), with a mean error of +1.8. The other methods' average misses were: PBE0-D3(BJ) 3.3, r²SCAN-D4 2.9, CCSD(T) 2.5 (on 131). Between like-charged cases that differ only in the ion or the ligand, the 2741 changes were off by 67% of their measured mean size, and 92% of the 1754 of a power of ten or more had the right sign. Within one oxidation state, the 2708 changes were off by 67% of their measured mean size, and 92% of the 1736 of a power of ten or more had the right sign. The check of ωB97M-V, whose marks were 2 powers of ten, 50% and 85%, was missed. For the 270 with a ligand that we class, like this one, as binding by one donor, the mean error was +0.3, with a standard deviation of 1.9. Too few have this case's charges or this ion or this ligand to give an error for those.", "scatter": "Independent searches of one solute's outer waters scatter by about 6 kJ/mol, which here is a standard deviation of about 1.3 in the value.", "log₁₀ K of binding": {"ωB97M-V": 8.9, "PBE0-D3(BJ)": 9.0, "r²SCAN-D4": 8.9}, "agreement": "The 3 methods agree in sign, and span 0.1, or 1% of ωB97M-V's value. They share the structures and the model of the water, whose errors aren't in that spread."}, {"model": "with no outer waters", "equation": "[Ru(H₂O)₆]³⁺ + C₅H₅N ⇌ [Ru(C₅H₅N)(H₂O)₅]³⁺ + H₂O", "known_error": "Against 553 binding constants that were measured, or follow from measured constants, ωB97M-V's values with no outer waters were 9.3 powers of ten off on average (185% of their mean size), with a mean error of +9.3. The other methods' average misses were: PBE0-D3(BJ) 10.0, r²SCAN-D4 10.1, LC-ωPBE-D3(BJ) 10.4, CCSD(T) 9.1 (on 188). Between like-charged cases that differ only in the ion or the ligand, the 2741 changes were off by 121% of their measured mean size, and 93% of the 1754 of a power of ten or more had the right sign. Within one oxidation state, the 2708 changes were off by 120% of their measured mean size, and 93% of the 1736 of a power of ten or more had the right sign. The check of ωB97M-V, whose marks were 2 powers of ten, 50% and 85%, was missed. For the 270 with a ligand that we class, like this one, as binding by one donor, the mean error was +6.9, with a standard deviation of 5.1. Too few have this case's charges or this ion or this ligand to give an error for those.", "log₁₀ K of binding": {"ωB97M-V": 9.3, "PBE0-D3(BJ)": 10.8, "r²SCAN-D4": 11.2, "LC-ωPBE-D3(BJ)": 10.7}, "agreement": "The 4 methods agree in sign, and span 1.9, or 20% of ωB97M-V's value. They share the structures and the model of the water, whose errors aren't in that spread.", "in_another_continuum": {"ωB97M-V in C-PCM": 11.3}}], "free_energy's_parts_kJ_per_mol": {"ωB97M-V energy in a vacuum": -250.0, "ωB97M-V SMD solvation": 179.3, "B3LYP-D4 nuclear motion, with spin and symmetry": 17.5, "total with no outer waters": -53.2, "ωB97M-V change to the model with outer waters": 2.2, "total with 12 outer waters": -51.0}, "species": [{"species": "[Ru(H₂O)₆]³⁺", "spin": "doublet", "spins_tried": ["doublet"], "ωB97M-V_⟨S²⟩": 0.752, "coordination_number": 6, "shape": "octahedral", "bonds_to_the_centre": [{"donor": "H₂O", "B3LYP-D4_lengths_Å": [2.025, 2.026, 2.033, 2.034, 2.084, 2.084], "ωB97M-V_bond_orders": [0.41, 0.41, 0.41, 0.41, 0.35, 0.35]}], "ωB97M-V_charges_e": {"Ru": 1.47, "H₂O, on average": 0.26}, "ωB97M-V_spin_on_the_centre": 0.92, "most_positive_proton": {"on": "O", "ωB97M-V_charge_e": 0.459, "B3LYP-D4_bond_length_Å": 0.975}, "ωB97M-V_levels_eV": {"highest filled": -10.667, "lowest empty": -1.834}, "ωB97M-V_dipole_D": 0.03, "ωB97M-V_SMD_solvation_energy_kJ_per_mol": -1990.6, "B3LYP-D4_zero_point_energy_kJ_per_mol": 409.2, "symmetry_number": 24, "searched": {"relaxations by the learned potential": 396, "constitutions ranked by DFT": 6, "forms that DFT began to relax": 10}, "its_clusters_with_outer_waters": [{"hydrogen_bonds_given_to_the_outer_waters": 12, "hydrogen_bonds_taken_from_them": 2, "ωB97M-V_charge_on_them_e": 0.99, "B3LYP-D4_bonds_to_the_centre_Å": {"H₂O": [2.018, 2.02, 2.039, 2.05, 2.105, 2.11]}, "ωB97M-V_chemical_potential_less_that_with_no_outer_waters_kJ_per_mol": -108.7}, {"hydrogen_bonds_given_to_the_outer_waters": 12, "hydrogen_bonds_taken_from_them": 2, "ωB97M-V_charge_on_them_e": 0.98, "B3LYP-D4_bonds_to_the_centre_Å": {"H₂O": [2.026, 2.027, 2.041, 2.057, 2.096, 2.103]}, "ωB97M-V_chemical_potential_less_that_with_no_outer_waters_kJ_per_mol": -104.3}, {"hydrogen_bonds_given_to_the_outer_waters": 12, "hydrogen_bonds_taken_from_them": 2, "ωB97M-V_charge_on_them_e": 1.02, "B3LYP-D4_bonds_to_the_centre_Å": {"H₂O": [2.021, 2.027, 2.031, 2.058, 2.094, 2.121]}, "ωB97M-V_chemical_potential_less_that_with_no_outer_waters_kJ_per_mol": -104.6}]}, {"species": "C₅H₅N", "spin": "singlet", "ωB97M-V_most_negative_donor's_charge_e": -0.41, "ωB97M-V_levels_eV": {"highest filled": -9.622, "lowest empty": 1.202}, "ωB97M-V_dipole_D": 3.32, "ωB97M-V_SMD_solvation_energy_kJ_per_mol": -19.4, "B3LYP-D4_zero_point_energy_kJ_per_mol": 232.2, "symmetry_number": 2, "searched": {"relaxations by the learned potential": 88, "constitutions ranked by DFT": 1, "forms that DFT began to relax": 1}, "its_clusters_with_outer_waters": [{"hydrogen_bonds_given_to_the_outer_waters": 0, "hydrogen_bonds_taken_from_them": 1, "ωB97M-V_charge_on_them_e": -0.12, "ωB97M-V_chemical_potential_less_that_with_no_outer_waters_kJ_per_mol": 17.3}, {"hydrogen_bonds_given_to_the_outer_waters": 0, "hydrogen_bonds_taken_from_them": 1, "ωB97M-V_charge_on_them_e": -0.11, "ωB97M-V_chemical_potential_less_that_with_no_outer_waters_kJ_per_mol": 18.2}, {"hydrogen_bonds_given_to_the_outer_waters": 0, "hydrogen_bonds_taken_from_them": 2, "ωB97M-V_charge_on_them_e": -0.12, "ωB97M-V_chemical_potential_less_that_with_no_outer_waters_kJ_per_mol": 18.0}]}, {"species": "[Ru(C₅H₅N)(H₂O)₅]³⁺", "spin": "doublet", "spins_tried": ["doublet"], "ωB97M-V_⟨S²⟩": 0.753, "coordination_number": 6, "shape": "octahedral", "opposite_each_other": ["H₂O and H₂O", "H₂O and H₂O", "H₂O and ring N of C₅H₅N"], "bonds_to_the_centre": [{"donor": "ring N of C₅H₅N", "B3LYP-D4_lengths_Å": [2.058], "ωB97M-V_bond_orders": [0.49]}, {"donor": "H₂O", "B3LYP-D4_lengths_Å": [2.029, 2.033, 2.043, 2.047, 2.131], "ωB97M-V_bond_orders": [0.41, 0.41, 0.4, 0.39, 0.28]}], "ωB97M-V_charges_e": {"Ru": 1.41, "C₅H₅N": 0.34, "H₂O, on average": 0.25}, "ωB97M-V_spin_on_the_centre": 0.93, "most_positive_proton": {"on": "O", "ωB97M-V_charge_e": 0.459, "B3LYP-D4_bond_length_Å": 0.975}, "ωB97M-V_levels_eV": {"highest filled": -10.305, "lowest empty": -1.836}, "ωB97M-V_dipole_D": 11.38, "ωB97M-V_SMD_solvation_energy_kJ_per_mol": -1799.9, "B3LYP-D4_zero_point_energy_kJ_per_mol": 583.9, "symmetry_number": 4, "searched": {"relaxations by the learned potential": 352, "constitutions ranked by DFT": 4, "forms that DFT began to relax": 12}, "B3LYP-D4_harmonic_wavenumbers_cm⁻¹": "76 82 96 112 128 164 174 181 189 193 218 236 242 249 273 275 302 308 397 401 421 430 445 454 473 505 531 546 552 596 661 670 709 776 786 807 860 869 893 918 983 1021 1046 1049 1061 1092 1114 1154 1244 1323 1392 1488 1522 1611 1615 1625 1648 1655 1666 1669 3208 3222 3225 3236 3238 3683 3688 3690 3696 3719 3762 3763 3765 3769 3789", "B3LYP-D4_atoms_Å": "Ru 0.000 0.000 0.000; C 2.967 -0.153 0.336; C 4.284 0.292 0.374; C 4.552 1.642 0.139; C 3.486 2.502 -0.128; C 2.193 1.991 -0.150; N 1.939 0.684 0.078; H 2.723 -1.202 0.510; H 5.081 -0.421 0.587; H 5.577 2.018 0.163; H 3.641 3.565 -0.317; H 1.336 2.633 -0.354; O -0.715 1.610 1.043; O -2.012 -0.702 -0.048; O 0.181 -1.019 1.750; O 0.633 -1.634 -1.051; O -0.275 1.018 -1.734; H -1.580 1.486 1.475; H -0.135 2.049 1.692; H -2.672 -0.041 -0.324; H -2.171 -1.484 -0.604; H 0.909 -1.653 1.877; H -0.635 -1.436 2.084; H -0.065 -2.182 -1.456; H 1.330 -1.519 -1.723; H -1.153 0.950 -2.152; H 0.397 0.949 -2.437", "its_clusters_with_outer_waters": [{"hydrogen_bonds_given_to_the_outer_waters": 10, "hydrogen_bonds_taken_from_them": 0, "ωB97M-V_charge_on_them_e": 0.9, "B3LYP-D4_bonds_to_the_centre_Å": {"ring N of C₅H₅N": [2.052], "H₂O": [2.013, 2.02, 2.081, 2.083, 2.105]}, "ωB97M-V_chemical_potential_less_that_with_no_outer_waters_kJ_per_mol": -94.9}], "the_first_cluster's_B3LYP-D4_atoms_Å": "Ru 0.000 0.000 0.000; C 2.796 -0.974 0.174; C 4.179 -0.919 0.304; C 4.799 0.325 0.440; C 4.008 1.476 0.445; C 2.630 1.348 0.316; N 2.039 0.143 0.180; H 2.271 -1.921 0.064; H 4.754 -1.846 0.298; H 5.884 0.396 0.543; H 4.446 2.469 0.551; H 1.974 2.217 0.320; O -0.259 1.496 1.423; O -2.062 -0.239 -0.166; O -0.024 -1.406 1.440; O 0.293 -1.481 -1.467; O 0.045 1.434 -1.423; H -1.206 1.580 1.737; H 0.246 1.294 2.261; H -2.666 0.552 -0.249; H -2.325 -0.932 -0.822; H -0.004 -2.385 1.178; H -0.680 -1.251 2.176; H -0.573 -1.900 -1.720; H 0.655 -1.073 -2.290; H -0.611 2.196 -1.455; H 0.372 1.172 -2.317; O -1.620 -0.675 3.429; H -2.202 -1.272 3.922; H -2.183 0.065 3.098; O -1.665 3.420 -1.431; H -1.337 4.172 -0.912; H -1.867 3.779 -2.337; O -2.206 -2.358 -1.806; H -2.373 -3.197 -1.300; H -2.650 -2.450 -2.662; O 1.125 0.132 -3.513; H 2.073 0.264 -3.676; H 0.720 0.051 -4.391; O -3.578 1.930 -0.222; H -2.990 2.573 -0.692; H -4.423 1.923 -0.695; O -2.739 1.606 2.384; H -2.881 2.373 2.989; H -3.252 1.782 1.566; O -2.230 4.380 -3.893; H -1.560 4.149 -4.556; H -3.061 4.030 -4.253; O -2.439 -4.544 -0.248; H -2.473 -5.435 -0.683; H -3.169 -4.531 0.390; O -2.405 -6.950 -1.512; H -3.263 -7.236 -1.864; H -2.125 -7.678 -0.934; O 0.016 -3.922 0.806; H -0.862 -4.180 0.429; H 0.653 -4.070 0.091; O -3.017 3.673 4.158; H -2.680 4.520 3.827; H -3.931 3.862 4.422; O 0.810 0.706 3.739; H 0.839 1.367 4.448; H 0.006 0.173 3.916"}], "run_times": ["a search by a learned potential (OrbMol-v2, with a cheap continuum), with single points by B3LYP-D4 in C-PCM water in PySCF, 4 runs (3 to 19 atoms): 18 to 195 s each on 8 vCPUs (AMD EPYC).", "relaxation of the likeliest forms by B3LYP-D4 in C-PCM water, in PySCF, 2 runs (19 atoms): 747 to 863 s each on 8 vCPUs (AMD EPYC).", "a search by a learned potential (OrbMol-v2, with a cheap continuum), with single points and forces by B3LYP-D4 in C-PCM water in PySCF, 3 runs (19 to 27 atoms): 160 to 717 s each on 8 vCPUs (AMD EPYC, Intel Xeon).", "relaxation of the likeliest forms by B3LYP-D4 in C-PCM water, in PySCF, 2 runs (3 to 11 atoms): 17 to 36 s each on 4 vCPUs (AMD EPYC).", "vibrations by B3LYP-D4 in C-PCM water, in PySCF, 2 runs (3 to 11 atoms): 5 to 100 s each on 4 vCPUs (AMD EPYC, Intel Xeon).", "def2-TZVPD single points in PySCF, in four functionals in SMD water, and in ωB97M-V also in C-PCM and a vacuum, 11 runs (3 to 27 atoms): 11 to 2,290 s each on 4 vCPUs (AMD EPYC, Intel Xeon).", "vibrations by B3LYP-D4 in C-PCM water, in PySCF, 3 runs (19 to 27 atoms): 388 to 1,161 s each on 16 vCPUs (AMD EPYC).", "a search of outer waters by a learned potential (OrbMol-v2, with a cheap continuum), 7 runs (47 to 63 atoms): 677 to 1,338 s each on 32 vCPUs (AMD EPYC).", "relaxation with outer waters by B3LYP-D4 in C-PCM water, in PySCF, 6 runs (47 to 55 atoms): 765 to 1,534 s each on 16 vCPUs (AMD EPYC, Intel Xeon).", "vibrations with outer waters by B3LYP-D4 in C-PCM water, in PySCF, 17 runs (47 to 63 atoms): 1,413 to 3,437 s each on 32 vCPUs (AMD EPYC, Intel Xeon).", "def2-TZVPD single points in PySCF, in three functionals in SMD water, 6 runs (47 to 55 atoms): 808 to 2,246 s each on 16 vCPUs (AMD EPYC, Intel Xeon).", "relaxation of the likeliest forms by B3LYP-D4 in C-PCM water, in PySCF, 3 runs (27 atoms): 610 to 1,766 s each on 16 vCPUs (AMD EPYC).", "relaxation with outer waters by B3LYP-D4 in C-PCM water, in PySCF (63 atoms): 2,275 s on 32 vCPUs (AMD EPYC).", "def2-TZVPD single points in PySCF, in three functionals in SMD water (63 atoms): 1,414 s on 32 vCPUs (AMD EPYC)."]}